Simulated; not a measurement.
{"formula": "Y3Ga2Al3", "space_group": "Cmcm", "property": "Bader charges", "method": {"name": "r²SCAN, with Bader's analysis of the density", "program": "our DFT code", "known_error": "In our tests on over 100 crystals, our DFT code's and VASP's mean charges of an element differed by 0.01 e in the median, and by about 0.3 e at most, in perchlorates, where our DFT code's match a calculation with all the electrons."}, "notes": ["Sites are numbered by element in the order of the structure's list, and are given only where an element's atoms differ by 0.05 e or more.", "A Bader charge is not an oxidation state: in a salt it's usually smaller, and in an alloy it also counts how the atoms share the space.", "Our own script averages the atoms' charges, and gives any maximum of the density on a bond between two like atoms of a non-metal or metalloid to those atoms.", "Electrons between the atoms, as in an electride, count as an atom's unless the density has a maximum there."], "caution": "The crystal's structure or ground state is in some doubt; see the notes after the results.", "values": {"mean_charges_e": {"Y": 1.47, "Ga": -1.94, "Al": -0.17}, "charges_of_unlike_sites_e": {"Al1": -0.8, "Al2": 0.14}, "mean_basin_volumes_Å3": {"Y": 17.5, "Ga": 28.7, "Al": 20.8}}, "structure": {"cell": {"a": 4.328, "b": 10.71, "c": 14.871}, "sites": [["Y", "4c", 0, 0.1411, 0.25], ["Y", "8f", 0, 0.421, 0.1115], ["Ga", "8f", 0, 0.2875, 0.6061], ["Al", "4c", 0, 0.8556, 0.25], ["Al", "8f", 0, 0.1187, 0.038]], "relaxed_in": "r²SCAN", "starting_structure": "a calculated one from the Alexandria database"}, "ground_state": {"method": "r²SCAN", "program": "our DFT code", "energy_above_hull_meV_per_atom": 54, "magnetic_order": "antiferromagnetic", "kind_of_order_is_decided_in_this_method": false}, "notes_on_the_results": {"notes": ["The remaining notes are on the crystal's structure and ground state.", "The magnetic order is undecided, since the lowest states are too close to rank with confidence. DFT often gives a metal weak moments that the real one lacks, so this one's may not be real."]}, "run_times": {"this_property": ["Our DFT code, r²SCAN single point with Bader charges (32 atoms, 150 k-points, spin-polarised): 4.3 min on 16 vCPUs (AMD EPYC)."]}}